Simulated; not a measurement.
{"formula": "Na3Sc2TiTe6", "space_group": "C2/m", "property": "effective masses", "method": {"name": "r²SCAN+rVV10 without spin–orbit coupling or phonons, as the bare bands' conductivity masses, averaged over each edge's carriers at 300 K", "program": "The DFT code and BoltzTraP2 26.3.1", "known_error": "We have no test on magnets or on bands as narrow as its holes', whose masses depend strongly on the functional, and whose real carriers often hop as small polarons."}, "notes": ["A carrier's mass is the harmonic mean over directions.", "The distance to the next band is the least at one k-point, among the states within 0.1 eV of the edge.", "The masses are averaged over magnetic domains.", "Spin–orbit coupling on its heavy atoms can change the masses markedly.", "The moments are held in their order, which a real crystal may have lost at 300 K. Another order, even of nearly the same energy, can halve or double a heavy mass.", "The remaining notes are on the crystal's structure and ground state.", "Without a U, the gap in r²SCAN+rVV10 of a compound with moments on an open d shell can be several times too narrow.", "With spin–orbit coupling a gap in r²SCAN+rVV10 is usually too narrow, so it needn't be nearer the real one than the gap without.", "r²SCAN+rVV10 can choose the wrong magnetic order, or give one to a crystal that really has none."], "caution": "Some of these results are doubtful; see the notes after them.", "structure": {"cell": {"a": 7.222, "b": 12.52, "c": 7.792, "beta": 107.95}, "sites": [["Na", "2a", 0, 0, 0], ["Na", "4g", 0, 0.3313, 0], ["Sc", "4h", 0, 0.1671, 0.5], ["Ti", "2d", 0, 0.5, 0.5], ["Te", "4i", 0.2471, 0, 0.7197], ["Te", "8j", 0.2373, 0.3367, 0.7208]], "relaxed_in": "r²SCAN+rVV10", "starting_structure": "a calculated one from the Alexandria database"}, "values": {"electron_mass_mₑ": 1.9, "electron_masses_by_direction_mₑ": {"at 14° from a": 1.2, "along b": 2.1, "at 14° from the normal to the ab plane": 3.6}, "electron_density_of_states_mass_mₑ": 2.9, "effective_density_of_conduction_states_at_300_K_per_cm3": 1.3e+20, "distance_to_the_next_conduction_band_of_its_spin_eV": 0.01, "hole_mass_mₑ": 3.7, "hole_masses_by_direction_mₑ": {"along b": 2.3, "normal to the bc plane": 3.6, "along c": 9.1}, "hole_density_of_states_mass_mₑ": 3.2, "effective_density_of_valence_states_at_300_K_per_cm3": 1.4e+20, "distance_to_the_next_valence_band_of_its_spin_eV": 0.17}, "ground_state": {"method": "r²SCAN+rVV10", "program": "dft", "energy_above_hull_meV_per_atom": 9, "magnetic_order": "antiferromagnetic", "kind_of_order_is_decided_in_this_method": false}, "notes_on_the_results": {"notes": ["The gap of these bands, 0.51 eV, is well under HSE06's, 1.21, but HSE06 can overstate the gaps of such compounds, so either may be the nearer.", "The real crystal may be a metal, without these band edges.", "The magnetic cell is twice as large as the crystal's primitive cell. That folds the bands, so the next band can be the same one, brought from another wavevector.", "The remaining notes are on the crystal's structure and ground state.", "The magnetic order is undecided, since the lowest states are too close to rank with confidence. The spins lie 7.2 Å or more apart and hardly couple, so they would be paramagnetic at all but the lowest temperatures.", "The gap depends on the order: in r²SCAN+rVV10 and on the same k-points, another state, with a net moment of 1.0 μB per formula unit, has a gap that is 0.11 eV narrower.", "In its magnetic order, a distortion shifts atoms by up to 0.02 Å, which is averaged out in the structure that is given.", "The ground state's band edges weren't searched for again with spin–orbit coupling, so its gap with that may be too wide."]}, "run_times": {"this_property": ["r²SCAN+rVV10 single point with band energies, 6 runs (24 atoms, 72 k-points, spin-polarised): from 2.7 min (bands at 46 k-points) to 6.3 min (bands at 268 k-points) on 16 vCPUs (Intel Xeon), summing to 27 min.", "BoltzTraP2, band interpolation and Boltzmann transport (24 atoms, 14 bands, 704 irreducible k-points): 27 s on 4 vCPUs (Intel Xeon).", "Together these used 7.3 vCPU-hours."]}}